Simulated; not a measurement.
{"formula": "ScPt2Au", "space_group": "I-4m2", "property": "orbital make-up of the electronic states", "method": {"name": "r²SCAN, with Löwdin's projections of the states", "program": "our DFT code", "known_error": "In our tests on 61 crystals, our DFT code and VASP agreed within 0.05 eV on a centre and 1 point on a share nine times in ten, but another choice of orbitals often changes a share by 10 to 60% of itself, and typically moves a centre by 0.1 eV, or by 0.3 for an early metal's d and 0.7 for a metal's p."}, "notes": ["Our DFT code projects the states on free atoms' orbitals, made orthogonal by Löwdin's method, and our own script averages over energy, so counts and shares are approximate.", "A shell's centre is the mean energy of the middle 80% of its filled states, over all its element's atoms, and its marks are the means around their 10% and 90% points. Its count includes its share of the bonds, so a formally empty shell has one too.", "Energies are from the Fermi level, and states are counted down to −12 eV, or −17 for Sc 3d. A shell may have gaps between its marks, so its centre is a mean and needn't be a level. Weight in a distant band can pull a mark far out, and the centre too.", "Densities of states are of both spins, and are converged to about 5%, except beside narrow peaks and in dips. Those at the Fermi level are averaged over about 0.1 eV, so beside a steep edge they take in its tail.", "The rest of the states lies in shells that aren't named, such as most elements' outer s, or in no orbital, as between the atoms. Most metals' empty p shells aren't projected on, so their neighbours' counts and shares take in part of that weight.", "The d shell of Sc is wide enough to take in part of the neighbours' states, so its weight in the filled states and at the Fermi level can be too high.", "These states are calculated without spin–orbit coupling, which would split Au 5d and Pt 5d."], "caution": "The crystal's structure or ground state is in some doubt; see the notes after the results.", "structure": {"cell": {"a": 3.979, "c": 8.338}, "sites": [["Sc", "2a", 0, 0, 0], ["Pt", "2b", 0, 0, 0.5], ["Pt", "2c", 0, 0.5, 0.25], ["Au", "2d", 0, 0.5, 0.75]], "relaxed_in": "r²SCAN", "starting_structure": "a calculated one from the Alexandria database"}, "values": {"filled_shells": {"Sc 3d": {"electrons_per_atom": 1.8, "centre_eV": -2.9, "lower_mark_eV": -5.9, "upper_mark_eV": -0.5}, "Pt 5d": {"electrons_per_atom": 9.1, "centre_eV": -2.9, "lower_mark_eV": -5.4, "upper_mark_eV": -0.9}, "Au 5d": {"electrons_per_atom": 9.6, "centre_eV": -4.76, "lower_mark_eV": -6.0, "upper_mark_eV": -2.2}}, "states_at_the_fermi_level_per_eV_per_atom": 0.26, "mean_states_per_eV_per_atom_in_ranges_from_the_fermi_level": {"−1.5 to 0 eV": 0.88, "−0.3 to 0 eV": 0.31, "0 to 0.3 eV": 0.24, "0 to 1.5 eV": 0.29}, "shares_at_the_fermi_level_percent": {"Sc 3d": 33, "Pt 5d": 27, "Au 5d": 4, "the rest": 36}, "states_at_the_fermi_level_per_eV_per_atom_of_its_element": {"Sc 3d": 0.34, "Pt 5d": 0.14, "Au 5d": 0.04}}, "ground_state": {"method": "r²SCAN", "program": "our DFT code", "energy_above_hull_meV_per_atom": 80, "magnetic_order": "none"}, "notes_on_the_results": {"notes": ["Within 1.5 eV of the Fermi level the density of states, per eV and atom and averaged over about 0.1 eV, is highest (1.64) at −0.55 eV. It stays above half of that from −1.13 to −0.43 eV. Within 1.5 eV of the Fermi level it is lowest (0.24) at +0.15 eV.", "The remaining notes are on the crystal's structure and ground state.", "Another structure of this formula, one from Alexandria in space group P4/mmm, lies 74 meV per atom below the crystal."]}, "run_times": {"this_property": ["Our DFT code, r²SCAN single point with density of states (4 atoms, 10×10×10 k-mesh, 18×18×18 k-mesh for the density of states): 24 s on 4 vCPUs (AMD EPYC)."]}}